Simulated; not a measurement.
{"formula": "GdCd4O(BO3)3", "space_group": "Cm", "property": "electric field gradients and quadrupole couplings", "method": {"name": "r²SCAN", "program": "dft", "known_error": "In our tests on 74 crystals, none a known magnet or with a U, 83 quadrupole couplings lay typically 10% from the measured ones, but small ones can be far off, and in four salts with nearly degenerate d orbitals Fe's Mössbauer splittings were mostly 1.6 to 3 times too large."}, "notes": ["The gradients are for atoms at rest. Vzz is the tensor's principal value of largest size. A coupling is the size of eQVzz/h, for the isotope's tabulated quadrupole moment Q (Stone, IAEA, INDC(NDS)-0833, 2021). A site's number counts its element's sites in the structure's order.", "Spin–orbit coupling is left out, which can move the gradients at and beside Gd. In our tests it moved some heavy elements' by next to nothing, and Bi's in Bi₂Se₃ by over half.", "The gradient at Gd is less sure than the known error says: in our tests on three metals, Gd's was 0.4 to 1.6 times the measured one.", "The gradients are those of the magnetic state, whose order, uneven filling of the orbitals or slight distortion can give a site a gradient or an asymmetry that the structure's symmetry forbids. Where it makes a site's atoms differ, the largest is given. An NQR line leaves out the hyperfine field of that order, which would split it.", "The remaining notes are on the crystal's structure and ground state.", "The gap in r²SCAN is typically 20 to 30% too narrow, by our tests.", "r²SCAN can choose the wrong magnetic order, or give one to a crystal that really has none."], "caution": "Some of these results are doubtful; see the notes after them.", "values": {"sites": {"Gd": {"Vzz_1e21_V_per_m2": -16.6, "asymmetry": 0.87, "isotope": "155Gd", "quadrupole_coupling_size_MHz": 509, "highest_NQR_line_MHz": 285}, "Cd1": {"Vzz_1e21_V_per_m2": -6.07, "asymmetry": 0.96}, "Cd2": {"Vzz_1e21_V_per_m2": -3.27, "asymmetry": 0.45}, "B1": {"Vzz_1e21_V_per_m2": 2.74, "asymmetry": 0.01, "Vzz_axis": "at 90° to its shortest bond (to O)", "isotope": "11B", "quadrupole_coupling_size_MHz": 2.69, "highest_NQR_line_MHz": 1.35}, "B2": {"Vzz_1e21_V_per_m2": 2.75, "asymmetry": 0.11, "Vzz_axis": "at 89° to its shortest bond (to O)", "isotope": "11B", "quadrupole_coupling_size_MHz": 2.7, "highest_NQR_line_MHz": 1.35}, "O1": {"Vzz_1e21_V_per_m2": -6.46, "asymmetry": 0.72, "isotope": "17O", "quadrupole_coupling_size_MHz": 4.0, "highest_NQR_line_MHz": 1.11}, "O2": {"Vzz_1e21_V_per_m2": -4.58, "asymmetry": 0.41, "isotope": "17O", "quadrupole_coupling_size_MHz": 2.83, "highest_NQR_line_MHz": 0.824}, "O3": {"Vzz_1e21_V_per_m2": -4.63, "asymmetry": 0.81, "isotope": "17O", "quadrupole_coupling_size_MHz": 2.87, "highest_NQR_line_MHz": 0.782}, "O4": {"Vzz_1e21_V_per_m2": -6.83, "asymmetry": 0.27, "isotope": "17O", "quadrupole_coupling_size_MHz": 4.23, "highest_NQR_line_MHz": 1.25}, "O5": {"Vzz_1e21_V_per_m2": -4.56, "asymmetry": 0.68, "isotope": "17O", "quadrupole_coupling_size_MHz": 2.82, "highest_NQR_line_MHz": 0.787}, "O6": {"Vzz_1e21_V_per_m2": -4.85, "asymmetry": 0.93, "isotope": "17O", "quadrupole_coupling_size_MHz": 3.0, "highest_NQR_line_MHz": 0.803}}}, "structure": {"cell": {"a": 7.934, "b": 15.711, "c": 3.528, "beta": 100.12}, "sites": [["Gd", "2a", 0.0018, 0, -0.0058], ["Cd", "4b", 0.1435, 0.3874, 0.336], ["Cd", "4b", 0.2677, 0.1842, 0.6394], ["B", "2a", 0.3752, 0, 0.7082], ["B", "4b", 0.4579, 0.3036, 0.091], ["O", "2a", 0.2011, 0, 0.5849], ["O", "2a", 0.8224, 0, 0.4209], ["O", "4b", 0.0968, 0.1435, 0.0736], ["O", "4b", 0.298, 0.3255, 0.8963], ["O", "4b", 0.4614, 0.0764, 0.7691], ["O", "4b", 0.4797, 0.232, 0.3158]], "relaxed_in": "r²SCAN", "starting_structure": "a measured one from the Crystallography Open Database"}, "ground_state": {"method": "r²SCAN", "program": "dft", "energy_above_hull_meV_per_atom": 6, "magnetic_order": "antiferromagnetic"}, "notes_on_the_results": {"notes": ["By Löwdin's projections, B1's p orbital along the axis of Vzz holds 0.56 electrons, and the two across it 0.65 each on average; B2's p orbital along the axis of Vzz holds 0.58 electrons, and the two across it 0.65 each on average. These counts move charge from anions to cations, so they compare only between sites with like neighbours, and to about 0.03 electron. In our tests an imbalance of under 0.2 electron followed the gradient poorly.", "Where the asymmetry is near 1, Vzz's sign and axis say little."]}, "run_times": {"this_property": ["r²SCAN single point with electric field gradients (36 atoms, 96 k-points, spin-polarised): 62 s on 16 vCPUs (AMD EPYC).", "r²SCAN single point (36 atoms, 96 k-points, spin-polarised): 81 s on 16 vCPUs (AMD EPYC).", "Together these used 38 vCPU-minutes."]}}